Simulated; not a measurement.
{"formula": "V3O5", "space_group": "P-1", "property": "band gap and magnetic moments under pressure", "method": {"name": "r²SCAN+U (U = 1 eV on V), from cells of slightly less and more volume with the shape and atoms relaxed, at 0 K", "program": "dft", "known_error": "In our tests of r²SCAN on nine mostly stiff crystals without moments, the gap's dE/d ln V was on average 1.0 eV from the measured one and its dE/dP 7 meV per GPa, though a soft crystal's error per GPa can be many times that, and those tests say nothing of a magnet's slopes."}, "notes": ["The remaining notes are on the crystal's structure and ground state.", "In our tests on oxides, the gap in r²SCAN with a U missed measured ones by 0.5 eV on average, and was about as often too wide as too narrow.", "r²SCAN+U can choose the wrong magnetic order, or give one to a crystal that really has none.", "With a U, an order of the d orbitals can distort a crystal far more than it really does."], "structure": {"cell": {"a": 5.086, "b": 5.62, "c": 6.948, "alpha": 108.93, "beta": 90.8, "gamma": 116.69}, "sites": [["V", "1a", 0, 0, 0], ["V", "1b", 0, 0, 0.5], ["V", "2i", 0.3618, 0.733, 0.2758], ["V", "2i", 0.3721, 0.738, 0.7768], ["O", "2i", 0.0502, 0.3957, 0.1647], ["O", "2i", 0.1925, 0.9921, 0.2485], ["O", "2i", 0.2674, 0.8334, 0.5515], ["O", "2i", 0.3471, 0.3728, 0.6613], ["O", "2i", 0.4168, 0.1532, 0.939]], "relaxed_in": "r²SCAN+U (U = 1 eV on V)", "starting_structure": "a calculated one from the Open Quantum Materials Database"}, "values": {"gap_slope_with_pressure_meV_per_GPa": -11.6, "gap_slope_with_log_volume_eV": 2.45, "least_direct_gap_slope_with_log_volume_eV": 2.7, "log_moment_slope_with_log_volume": 0.22, "hydrostatic_bulk_modulus_GPa": 211}, "measured": ["Measured on V3O5 (phase not stated): bulk modulus 269 GPa (single crystal, isothermal, linear P-V fit to 5.5 GPa, static compression).", "Measured on V3O5 (P2/c): bulk modulus 269 GPa (single crystal, isothermal, linear PV fit, diamond anvil cell XRD)."], "ground_state": {"method": "r²SCAN+U", "program": "dft", "energy_above_hull_meV_per_atom": 0, "band_gap_eV": 0.51, "magnetic_order": "ferromagnetic"}, "notes_on_the_results": {"notes": ["With 2% less and more volume (steps of 0.02 in ln V), and the shape and atoms relaxed, in the same magnetic order, the pressure changes by +4.40 and −4.03 GPa, which is a bulk modulus of 211 GPa. Each 1% of volume changes a by 0.33%, b by 0.33% and c by 0.36%, and the angles too.", "The r²SCAN+U gap changes by −48 meV when squeezed and by +50 meV when stretched, so dE/d ln V is 2.45 eV and dE/dP is −11.6 meV per GPa.", "The least direct gap changes by −56 meV when squeezed and by +52 meV when stretched, so its dE/d ln V is 2.70 eV and its dE/dP is −12.8 meV per GPa.", "The integral of the spin density's size, which is 0.68 μB per atom, changes by −0.42% when squeezed and by +0.44% when stretched, so d ln m/d ln V is 0.22. The net moment doesn't change.", "The remaining notes are on the crystal's structure and ground state.", "The crystal's relaxation began in space group P2_1/c with 32 atoms in the primitive cell, and didn't keep that symmetry."]}, "run_times": {"this_property": ["r²SCAN+U relaxation in a fixed cell, 9 runs (64 atoms, 60 k-points, spin-polarised): from 3.0 min (1 step) to 17 min (7 steps) on 16 vCPUs (Intel Xeon), summing to 1.7 h.", "r²SCAN+U single point, 3 runs (16 atoms, spin-polarised): from 40 s (280 k-points) to 44 s (252 k-points) on 16 vCPUs (Intel Xeon), summing to 2.1 min.", "r²SCAN+U single point with band energies, 3 runs (16 atoms, spin-polarised): from 38 s (280 k-points, bands at 112 k-points) to 56 s (280 k-points, bands at 118 k-points) on 16 vCPUs (Intel Xeon), summing to 2.2 min.", "Together these used 29 vCPU-hours."]}}